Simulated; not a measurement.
{"formula": "KGeSb", "space_group": "R3m", "property": "relaxed structure and formation energy", "method": {"name": "r²SCAN+rVV10", "program": "dft"}, "notes": ["A learned potential took the relaxation's first steps, and DFT finished it. No distortion of lower symmetry was looked for, except any that an order of spins or orbitals brings, so the crystal may be unstable against one.", "The values with spin–orbit coupling rest on a further run, with no atom moved. All the others leave it out.", "The hull is built from a list of measured and predicted phases of these elements, in the same method. Most of those were relaxed by a learned potential and then loosely by DFT, which in a few left the potential's cell as it was.", "The formation energy is relative to bcc K, diamond Ge and rhombohedral Sb.", "Without spin–orbit coupling, a narrow gap in r²SCAN+rVV10 of a compound of Sb, Te, Hg or Tl can be too wide as well as too narrow."], "caution": "Some of these results are doubtful; see the notes after them.", "structure": {"cell": {"a": 4.121, "c": 19.283}, "sites": [["K", "3a", 0, 0, 0], ["Ge", "3a", 0, 0, 0.2064], ["Sb", "3a", 0, 0, 0.8047]], "relaxed_in": "r²SCAN+rVV10", "before_relaxation": {"source": "a calculated one from the Alexandria database", "space_group": "R3m", "cell": {"a": 4.186, "c": 19.636}, "sites": [["K", "3a", 0, 0, 0], ["Ge", "3a", 0, 0, 0.2058], ["Sb", "3a", 0, 0, 0.8044]]}}, "values": {"formation_energy_eV_per_atom": -0.34, "energy_above_hull_meV_per_atom": 38, "cohesive_energy_eV_per_atom": 2.93, "band_gap_eV": 0.61, "gap_is_direct": false, "least_direct_gap_eV": 0.67, "density_g_per_cm3": 4.1, "volume_Å3_per_atom": 31.51, "magnetic_order": "none", "formation_energy_with_spin_orbit_eV_per_atom": -0.34, "band_gap_with_spin_orbit_eV": 0.52, "least_direct_gap_with_spin_orbit_eV": 0.61, "dimensions_of_bonding": 3, "is_polar": true, "nearest_neighbours_Å": {"Ge–Sb": 2.72, "K–Ge": 3.41}, "neighbours": {"K": "3 Ge at 3.41 Å, 4 Sb (3 at 3.57 and 1 at 3.77 Å) and 6 K at 4.12 Å [1 more Ge at 3.98 Å]", "Ge": "3 Sb at 2.72 Å and 3 K at 3.41 Å [1 more K at 3.98 Å]", "Sb": "3 Ge at 2.72 Å and 3 K at 3.57 Å [1 more K at 3.77 Å]"}, "lowest_mixture_of_other_formulas": [{"formula": "KSb", "space_group": "P2_1/c", "share_of_atoms": 0.667, "formation_energy_eV_per_atom": -0.567, "structure_is_from": "the Materials Project"}, {"formula": "Ge", "share_of_atoms": 0.333}], "energy_above_that_mixture_meV_per_atom": 38}, "notes_on_the_results": {"notes": ["With a gap as narrow as this crystal's, r²SCAN+rVV10 can put the wrong valley lowest, as it does in Ge.", "Another structure of this formula, one built by analogy with a form of KSnSb, in space group P6_3mc, lies 8 meV per atom above the crystal.", "No moments survive from a start with parallel spins.", "The band gap is indirect, from a point near k = (0.03, 0.02, 1.5) to a point near k = (0.34, 0, 0.24). The least direct gap lies at the zone-boundary point k = (0, 0, 1.5). Here k is in the reciprocal axes of the conventional cell."], "on_the_method": {"known_error": "On compounds with a large volume per atom in our tests, it missed measured formation enthalpies by 0.06 eV per atom and volumes by 1.7% on average. Its competing phases and elements may have used any of our builds. Put on one zero, their energies agreed within 0.13 meV per atom in nine of ten, but about one magnetic run in fifty ended in another state."}}, "run_times": {"relaxation_and_ground_state": ["The learned potential PET-MAD, first guess at the structure, which DFT may not use (3 atoms): 9 s on 4 vCPUs (AMD EPYC).", "r²SCAN+rVV10 single point, 3 runs (3 atoms): from 6 s (196 k-points) to 8 s (500 k-points) on 4 vCPUs (Intel Xeon), summing to 21 s.", "r²SCAN+rVV10 relaxation (3 atoms, 196 k-points, 6 steps): 11 s on 4 vCPUs (Intel Xeon).", "r²SCAN+rVV10 single point with band energies, 4 runs (3 atoms, 256 k-points): from 7 s (bands at 19 k-points) to 9 s (bands at 152 k-points) on 4 vCPUs (Intel Xeon), summing to 32 s.", "r²SCAN+rVV10+SOC single point with band energies (3 atoms, 196 k-points, bands at 11 k-points): 10 s on 4 vCPUs (Intel Xeon).", "Together these used 5.5 vCPU-minutes."]}}